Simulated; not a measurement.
{"formula": "Mn2Ge", "space_group": "P6_3/mmc", "property": "magnetocrystalline anisotropy and orbital moments", "method": {"name": "r²SCAN with spin–orbit coupling, in the projected form, by second variation, summed by tetrahedra, without the spins' canting", "program": "dft", "known_error": "On 20 ferromagnetic metals in our tests, given their measured structures and orders, it had the measured easy direction for 16 and the anisotropy constant within a factor of two for 10, but another order can reverse its sign. r²SCAN has no unique form for spins that can tilt. On 60 random magnets with small cells, in the DFT code but with smearing, older PAW data and coarser k-meshes, the spin–orbit part in its multicollinear form, which we trust less, differed from the projected form's by a median of 21%, and had the other sign for 6."}, "notes": ["These values belong to the calculated collinear order, which may well not be the real one, and another order would have others.", "The anisotropy is for 0 K, and includes the dipolar energy. We haven't tested the orbital moments against measurements.", "The remaining notes are on the crystal's structure and ground state.", "A real form can lie above another if it is made at high pressure or temperature. DFT can also misrank two forms, as r²SCAN puts rutile above anatase, and hcp Co above bcc.", "A non-collinear magnetic order, of which none was calculated, may be lower.", "r²SCAN can give a metal moments that are too large, or that the real one lacks, and can choose the wrong order.", "r²SCAN's large moments on Mn made several metals' volumes over 5% too large in our tests."], "caution": "The crystal's structure or ground state is in some doubt; see the notes after the results.", "structure": {"cell": {"a": 4.325, "c": 5.344}, "sites": [["Mn", "2a", 0, 0, 0], ["Mn", "2c", "1/3", "2/3", 0.25], ["Ge", "2d", "1/3", "2/3", 0.75]], "relaxed_in": "r²SCAN", "starting_structure": "a calculated one from the Materials Project"}, "values": {"anisotropy_constant_MJ_per_m3": 0.67, "anisotropy_energy_meV_per_magnetic_atom": 0.09, "easy_axis": "c", "hard_axis": "[120]", "direction_is_clear_of_the_k_point_error": true, "orbital_moments_μB": {"spins along c": {"Mn1": 0.013, "Mn2": 0.016}, "spins along a": {"Mn1": 0.011, "Mn2": 0.013}}}, "ground_state": {"method": "r²SCAN", "program": "dft", "energy_above_hull_meV_per_atom": 29, "magnetic_order": "antiferromagnetic"}, "notes_on_the_results": {"notes": ["In the calculated order, spins are parallel out to 2.67 Å, and opposed in half of the Mn1–Mn2 pairs at 2.83 Å and in 1/3 of the Mn2–Mn2 pairs at 3.66 Å. An element's sites are numbered as they come in the structure. The real crystal's pattern can be another.", "Spin–orbit coupling is added to the collinear state by second variation. In r²SCAN the spin moments within atomic spheres are Mn1 ±3.70; Mn2 ±3.44 and ±3.32; Ge ±0.05 μB.", "The easiest direction is c. Spins along a cost 0.090 meV per magnetic atom more, and along [120], the hardest, 0.181. The barrier between the first two is K = 0.67 MJ/m³, to within about 0.02 from the k-points and how they are summed. The order has less symmetry than the crystal, and this is for the domain whose spins are reversed by the shortest step along [110] and kept by that along a.", "In meV per magnetic atom, the energy along a less that along c is made of +0.045 from spin–orbit coupling in second variation with smearing, +0.000 from removing the smearing and +0.045 from the dipolar fields between the atoms (without a sample's shape). Half the change in each element's spin–orbit energy is Mn +0.053, Ge −0.007. That splits what two elements cause together equally between them, and would add up to the first part if second order were exact.", "Orbital moments are means over a site's atoms, projected on orthogonalised (Löwdin) atomic orbitals, in second variation, and positive where parallel to the atom's spin.", "The dipolar part is summed over the spin density of the run without spin–orbit coupling. It leaves out each atom's field on itself, taking an atom to be all the points that lie nearest to it.", "In its projected form, r²SCAN sees the spin density only along the direction that is being tested, so a tilt of the spins away from that direction has no exchange field. Symmetry lets the spins cant when they lie along some of these directions. The projected form leaves out the energy of that canting, which can exceed the whole anisotropy, and reverse its sign.", "The finest k-mesh has 2,520 points. The directions' energies are summed on it by tetrahedra, which have no smearing but converge more slowly with the k-mesh. The density, the spin and orbital moments and the elements' shares have a Gaussian smearing of 0.1 eV. The PAW data and the cutoff, of 528 eV, are the defaults of the DFT code.", "The remaining notes are on the crystal's structure and ground state.", "Another structure of this formula, one built by analogy with a form of Ni₂Ge, in space group Pnma, lies 15 meV per atom below the crystal.", "In its magnetic order, a distortion strains the crystal by up to 0.7% and shifts atoms by up to 0.04 Å, which is averaged out in the structure that is given."]}, "run_times": {"this_property": ["r²SCAN single point (12 atoms, 315 k-points, spin-polarised): 25 s on 8 vCPUs (Intel Xeon).", "NumPy and SciPy, dipolar sum over the spin density: 5 s on 8 vCPUs (Intel Xeon).", "r²SCAN single point with force-theorem magnetic anisotropy, continued from the converged state (12 atoms, 315 k-points, 2,520-point k-mesh for the non-self-consistent bands, spin-polarised): 9.1 min on 8 vCPUs (Intel Xeon).", "Together these used 76 vCPU-minutes."]}}